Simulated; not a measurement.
{"formula": "K2TlYF6", "space_group": "R3", "property": "spin–orbit splittings at the band edges", "method": {"name": "r²SCAN with spin–orbit coupling", "program": "dft", "known_error": "In our tests on 11 semiconductors with no atom heavier than tellurium, r²SCAN's split-off energies were typically 5% under the measured ones (in Carrier and Wei, arXiv:cond-mat/0403409), while its gaps are usually too narrow, and its spin splittings have had only one test against measurement (Sakano et al., arXiv:1205.3005)."}, "notes": ["The bands, and so the gap, were made self-consistent with spin–orbit coupling, with no atom moved.", "Coordinates of k are in the reciprocal axes of the conventional cell.", "The remaining notes are on the crystal's structure and ground state.", "The gap of a halide in r²SCAN is typically 25 to 35% too narrow, by our tests.", "With spin–orbit coupling a gap in r²SCAN is usually too narrow, so it needn't be nearer the real one than the gap without."], "values": {"r²SCAN_gap_without_the_coupling_eV": 5.49, "r²SCAN_gap_with_the_coupling_eV": 5.2, "valence_top_at": "zone-boundary point k = (0.5, 0, 0.5)", "conduction_bottom_at": "near k = (0, 0.02, 1.48)", "valence_spin_splitting_meV": 0, "valence_spin_splitting_coefficient_α_eV_Å": "under 0.05", "conduction_spin_splitting_meV": 6, "conduction_spin_splitting_coefficient_α_eV_Å": 0.14}, "structure": {"cell": {"a": 6.495, "c": 16.553}, "sites": [["K", "3a", 0, 0, 0], ["K", "3a", 0, 0, 0.4904], ["Tl", "3a", 0, 0, 0.2201], ["Y", "3a", 0, 0, 0.707], ["F", "9b", 0.0237, 0.3968, 0.4375], ["F", "9b", 0.0794, 0.6764, 0.2888]], "relaxed_in": "r²SCAN", "starting_structure": "a calculated one from the Alexandria database"}, "ground_state": {"method": "r²SCAN", "program": "dft", "energy_above_hull_meV_per_atom": 62, "magnetic_order": "none"}, "notes_on_the_results": {"notes": ["Without the coupling, neither edge is a threefold level that lies clear of the other bands, so no split-off energy is given.", "Spins at the valence edge: the band's two branches lie within 1 meV of each other. Near the zone-boundary point k = (0.5, 0, 0.5) they have no splitting that is linear in k, or one with a coefficient under 0.05 eV Å. The fit gives about 0.011, which is too small to be resolved here.", "Spins at the conduction edge: the band's two branches lie 6.5 meV apart. The edge lies 0.025 Å⁻¹ from the zone-boundary point k = (0, 0, 1.5), where time reversal makes them meet, and 1.7 meV lower than the band there. Near that point they part by 2αk, with a linear coefficient α of 0.14 eV Å across [0 0 1] and next to nothing along it. The spins mix Rashba's pattern with a radial one. Their component along any one axis makes up at most 50% of their squared length, with each direction of k weighted by its splitting squared. Rashba's pattern makes up 57% of the spins' squared length, with the same weights."]}, "run_times": {"this_property": ["r²SCAN+SOC single point with band energies (10 atoms, 4×4×4 k-mesh, with a search for the band edges over many further k-points): 30 s on 16 vCPUs (Intel Xeon)."]}}